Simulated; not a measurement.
{"formula": "Sr6CaHf(BO3)6", "space_group": "R-3", "property": "lattice thermal conductivity", "of": {"temperature_K": 300}, "method": {"name": "the phonons' Boltzmann equation with three-phonon, four-phonon and isotope scattering, and wave-like tunnelling between branches, on forces from r²SCAN", "program": "The DFT code, phono3py 4.13 and FourPhonon 1.3, with our own scripts for the force constants", "known_error": "In our test of r²SCAN near 300 K on 44 crystals that are bonded in three dimensions, it lay typically 13% above single crystals' measured values and 50% above polycrystals', and one in ten was off by a factor of 2."}, "notes": ["The crystal is taken as perfectly ordered, and any mixing of its elements on one kind of site, as in a solid solution, would usually lower the conductivity, and greatly if their masses differ widely.", "The conductivity is a mean over directions, for the perfect lattice as it is at 0 K, whether or not that survives to this temperature.", "The force constants were fitted to the forces in 48 randomly displaced supercells, with Born charges found by perturbation theory with r²SCAN.", "The strongest bonds set the cubic forces' share, which says little of a loosely held atom.", "The carriers' medians are weighted by the heat that each mode carries, and that of the free path needn't be the product of the other two. These medians follow whichever modes still carry the heat, so more scattering can raise them.", "Branches are counted from the lowest at each wavevector.", "The phonons' mesh has 135 wavevectors, and a listed mode's share of the heat is that of all its equivalent wavevectors together. The modes nearest Γ also stand for the longer waves that the mesh misses, so their shares, and those of the lowest frequencies, depend on the mesh.", "Tunnelling between branches is in the conductivity, and is left out of the shares of the heat and of the medians.", "The grains' walls are taken to scatter every phonon. The values by axis within one grain have the bulk crystal's tunnelling.", "Wavevectors q are in the reciprocal axes of the conventional cell.", "The values leave out spin–orbit coupling.", "The remaining notes are on the crystal's structure and ground state.", "The gap in r²SCAN is typically 20 to 30% too narrow, by our tests."], "structure": {"cell": {"a": 12.291, "c": 9.325}, "sites": [["Sr", "18f", 0.0362, 0.4666, 0.3128], ["Ca", "3a", 0, 0, 0], ["Hf", "3b", 0, 0, 0.5], ["B", "18f", 0.0597, 0.1961, 0.2376], ["O", "18f", 0.0068, 0.2641, 0.1906], ["O", "18f", 0.0345, 0.8669, 0.1538], ["O", "18f", 0.0437, 0.1587, 0.3825]], "relaxed_in": "r²SCAN", "starting_structure": "a calculated one from the Materials Cloud three-dimensional crystals database, as copied in the data set Massive Atomic Diversity"}, "values": {"conductivity_W_per_m_K": 1.4, "conductivity_by_axis_W_per_m_K": {"a": 1.3, "b": 1.3, "c": 1.6}, "isotopically_pure_conductivity_W_per_m_K": 1.4, "conductivity_in_100_nm_grains_W_per_m_K": 1.2, "conductivity_by_axis_within_one_100_nm_grain_W_per_m_K": {"a": 1.1, "b": 1.1, "c": 1.4}, "frequency_below_which_heat_is_carried_in_100_nm_grains_cm-1": {"50%": 50, "90%": 226}, "percent_of_heat_by_the_lowest_three_branches_in_100_nm_grains": 73, "lattice_thermal_diffusivity_mm2_per_s": 0.62, "isochoric_heat_capacity_MJ_per_m3_K": 2.23, "heat_carriers": {"median_free_path_nm": 12, "median_speed_km_per_s": 2.7, "median_lifetime_ps": 3.9, "percent_of_heat_capacity_that_carries_half_the_heat": 0.54}, "frequency_below_which_heat_is_carried_cm-1": {"50%": 47, "90%": 189}, "percent_of_heat_by_frequency_cm-1": {"0 to 50": 57, "50 to 100": 23, "100 to 150": 6, "150 to 200": 4, "200 to 250": 2, "250 to 300": 4, "over 300": 3}, "percent_of_heat_by_branch": {"1": 31, "2": 34, "3": 12, "4": 0, "5": 1, "6": 1, "7 to 96": 21}, "modes_that_carry_the_most_heat": [{"branch": 2, "at": "q = (1/3, 0, 0)", "equivalent_wavevectors": 6, "frequency_cm-1": 35, "speed_km_per_s": 3.2, "lifetime_ps": 8.1, "percent_of_heat": 8.3}, {"branch": 1, "at": "q = (1/3, 0, 0)", "equivalent_wavevectors": 6, "frequency_cm-1": 28, "speed_km_per_s": 2.6, "lifetime_ps": 10.0, "percent_of_heat": 6.8}, {"branch": 2, "at": "q = (0, 1/3, 1/5)", "equivalent_wavevectors": 6, "frequency_cm-1": 38, "speed_km_per_s": 2.8, "lifetime_ps": 10, "percent_of_heat": 6.3}, {"branch": 1, "at": "q = (0, 1/3, 1/5)", "equivalent_wavevectors": 6, "frequency_cm-1": 35, "speed_km_per_s": 2.7, "lifetime_ps": 10, "percent_of_heat": 6.1}, {"branch": 3, "at": "q = (1/3, 0, 0)", "equivalent_wavevectors": 6, "frequency_cm-1": 50, "speed_km_per_s": 4.2, "lifetime_ps": 3.3, "percent_of_heat": 5.6}, {"branch": 2, "at": "q = (1/3, 0, 1/5)", "equivalent_wavevectors": 6, "frequency_cm-1": 38, "speed_km_per_s": 2.9, "lifetime_ps": 6.8, "percent_of_heat": 4.3}, {"branch": 2, "at": "q = (0, 0, 1/5)", "equivalent_wavevectors": 2, "frequency_cm-1": 22, "speed_km_per_s": 3.0, "lifetime_ps": 19, "percent_of_heat": 3.7}, {"branch": 1, "at": "q = (0, 0, 1/5)", "equivalent_wavevectors": 2, "frequency_cm-1": 22, "speed_km_per_s": 3.0, "lifetime_ps": 19, "percent_of_heat": 3.7}], "heat_capacity_weighted_anharmonic_linewidth_percent_of_frequency": 3.8, "cubic_forces_at_classical_thermal_displacements_percent_of_harmonic": 14, "four_phonon_percent_of_heat_carrying_phonons_scattering": 13, "tunnelling_percent_of_conductivity": 32}, "ground_state": {"method": "r²SCAN", "program": "dft", "energy_above_hull_meV_per_atom": 0, "magnetic_order": "none"}, "notes_on_the_results": {"notes": ["The conductivity would be 11% higher without four-phonon scattering, and unchanged in the relaxation-time approximation.", "Our own correction for the longest sound waves, which phono3py's mesh samples poorly, gives 14% of the conductivity.", "Tunnelling isn't calculated again for the mean values without four-phonon scattering, with one isotope of each element and in grains, but is held at 0.44 W/(m K).", "By the fitted force constants, the lowest optical mode at Γ is 84 cm⁻¹, moving the atoms mostly perpendicular to c, with 80% of its kinetic energy on Sr and 17% on O; and the lowest mode of the waves that double the cell, at q = (1/2, 0, 1/2), is 55 cm⁻¹, with 54% of its kinetic energy on Sr, 25% on Hf and 18% on O.", "A separate calculation of its harmonic spectrum, by frozen waves, found no imaginary mode at its own wavevectors."]}, "run_times": {"this_property": ["Drawing of randomly displaced supercells: 5 s on 4 vCPUs (AMD EPYC).", "r²SCAN single point, 50 runs: from 12 s (96 atoms, 4 k-points) to 62 s (160 atoms, 2×2×2 k-mesh) on 16 vCPUs (AMD EPYC), summing to 17 min.", "r²SCAN single point, 2 runs (96 atoms, 2 k-points): 33 to 34 s each on 4 vCPUs (AMD EPYC).", "r²SCAN DFPT permittivity and Born charges with their ground state (32 atoms, 3×3×3 k-mesh, further k-points of its own for the field's response): 21 s on 16 vCPUs (AMD EPYC).", "phono3py and FourPhonon, phonon Boltzmann transport with three-phonon scattering and randomly sampled four-phonon processes, after a fit of force constants to given forces (32 atoms, 135 three-phonon q-points): 5.0 min on 16 vCPUs (Intel Xeon).", "Together these used 6.2 vCPU-hours."]}}